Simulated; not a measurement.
{"formula": "Th3As4", "space_group": "I-43d", "property": "band gap", "method": {"name": "HSE06, without phonons or spin–orbit coupling, but for the values that name the coupling", "program": "dft"}, "notes": ["HSE06's band edges were sought on its k-mesh, at points where the ground state's bands lie at or near their edges, and where its own levels pointed to a narrower gap. So a place that symmetry doesn't fix is usually taken from those bands, and is only rough.", "The change that spin–orbit coupling makes to the gap is from HSE06 made self-consistent with it.", "In our tests on 16 gaps under 4 eV, HSE06 with the coupling was 0.2 eV narrower than measured on average, and it can be 1 eV narrower in an ionic crystal.", "Coordinates of k are in the reciprocal axes of the conventional cell."], "values": {"band_gap_eV": 0.59, "gap_type": "indirect", "valence_top_at": "near k = (0.38, 0, 0)", "conduction_bottom_at": "Γ", "least_direct_gap_eV": 0.74, "least_direct_gap_at": "Γ", "band_gap_with_spin_orbit_eV": 0.43, "least_direct_gap_with_spin_orbit_eV": 0.65}, "measured": ["The measured band gap is 0.43 eV, at an unstated temperature, taken here to be of the form with space group I-43d (quoted by Shein and Ivanovskii, arXiv:1009.4282, 2010).", "A measured gap includes the effects of vibrations and of spin–orbit coupling, which usually narrow it, and an optical one is lower again by the exciton's binding. Where the gap is indirect, a value that isn't said to be direct or indirect may be the lowest direct gap.", "Measured: band gap 0.43 eV (experimental value quoted from the Gmelin handbook).", "Measured: band gap 0.39 eV (experimental value quoted from Schoenes et al.)."], "structure": {"cell": {"a": 8.872}, "sites": [["Th", "12a", 0.375, 0, 0.25], ["As", "16c", 0.0782, 0.0782, 0.0782]], "relaxed_in": "r²SCAN+rVV10", "starting_structure": "a calculated one from the Materials Project"}, "ground_state": {"method": "r²SCAN+rVV10", "program": "dft", "energy_above_hull_meV_per_atom": 0, "band_gap_eV": 0.51, "band_gap_with_spin_orbit_eV": 0.38, "magnetic_order": "none"}, "notes_on_the_results": {"notes": ["At their nearest, the two edges' k-points lie 0.27 Å⁻¹ apart."], "on_the_method": {"known_error": "In our tests on 27 semiconductors to which it gave under 1 eV, HSE06 missed the measured gap by 0.2 eV on average."}}, "run_times": {"this_property": ["HSE06 single point with band energies, 2 runs (14 atoms, bands at 1 k-point): 29 s (3×3×3 k-mesh) and 98 s (4×4×4 k-mesh) on 16 vCPUs (AMD EPYC).", "HSE06+SOC single point with band energies (14 atoms, 3×3×3 k-mesh, bands at 1 k-point): 4.9 min on 32 vCPUs (AMD EPYC).", "Together these used 3.2 vCPU-hours."]}}